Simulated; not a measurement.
{"formula": "Hf2Zr2C3", "space_group": "C2/m", "property": "plasma frequency and Fermi velocity", "method": {"name": "r²SCAN", "program": "The DFT code and BoltzTraP2 26.3.1", "known_error": "In our tests on 28 metals, its plasma frequencies missed the measured ones by 13% in the median and were mostly too high, most of all in the magnets Fe and FeSn, at 1.7 and 2.6 times the measured."}, "notes": ["BoltzTraP2 interpolated the bands from 531 irreducible k-points. The sums over the Fermi surface are at 300 K, without spin–orbit coupling. The plasma frequency is Drude's, unscreened. All electrons are taken to have one mean free path λ, which isn't calculated. Correlations that make electrons heavier are left out."], "structure": {"cell": {"a": 10.983, "b": 3.335, "c": 5.704, "beta": 100.93}, "sites": [["Hf", "4i", 0.1347, 0, 0.3637], ["Zr", "4i", 0.3759, 0, 0.118], ["C", "2a", 0, 0, 0], ["C", "4i", 0.2521, 0, 0.7438]], "relaxed_in": "r²SCAN", "starting_structure": "a calculated one from the Alexandria database"}, "values": {"plasma_frequency_eV": 3.8, "rms_fermi_velocity_1e5_m_per_s": 5.21, "resistivity_times_mean_free_path_1e-16_ohm_m2": 18.3, "lowest_plasma_frequency_eV": 2.52, "highest_plasma_frequency_eV": 4.79, "resistivity_times_mean_free_path_along_best_axis_1e-16_ohm_m2": 12.1, "resistivity_times_mean_free_path_along_worst_axis_1e-16_ohm_m2": 37.7}, "ground_state": {"method": "r²SCAN", "program": "dft", "energy_above_hull_meV_per_atom": 18, "magnetic_order": "none"}, "notes_on_the_results": {"notes": ["The plasma frequency is 4.79 eV at 4° from a, 3.76 along b and 2.52 at 4° from the normal to the ab plane, with a root mean square of 3.80. On their own k-mesh, these sums have 0.30 states per eV and atom at the Fermi level.", "The resistivity times λ is 12.1 × 10⁻¹⁶ Ω m² at 3° from a, 18.0 along b and 37.7 at 3° from the normal to the ab plane, with a harmonic mean of 18.3."]}, "run_times": {"this_property": ["r²SCAN single point with band energies, 3 runs (7 atoms, 432 k-points): from 11 s (bands at 320 k-points) to 22 s (bands at 531 k-points) on 16 vCPUs, summing to 48 s.", "BoltzTraP2, band interpolation and Boltzmann transport, 2 runs (7 atoms, 3 bands): 3 s (214 irreducible k-points) and 4 s (531 irreducible k-points) on 4 vCPUs (AMD EPYC).", "Together these used 13 vCPU-minutes."]}}